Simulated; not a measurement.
{"formula": "Ta", "space_group": "Im-3m", "property": "lattice thermal conductivity", "of": {"temperature_K": 600}, "method": {"name": "the phonons' Boltzmann equation with three-phonon, four-phonon and isotope scattering but none by electrons, and wave-like tunnelling between branches, on forces from r²SCAN", "program": "The DFT code, phono3py 4.13 and FourPhonon 1.3, with our own scripts for the force constants", "known_error": "In our test on six metals, against the lattice's part in published calculations that have the electrons' scattering, three came within 15% and three were about 2 to 4 times too high, and four carbides and nitrides that we checked for their high values were 4 to 9 times too high."}, "notes": ["The conductivity is a mean over directions, for the perfect lattice as it is at 0 K, whether or not that survives to this temperature.", "The force constants were fitted to the forces in 66 randomly displaced supercells.", "In r²SCAN the crystal has no gap, or one of under 0.1 eV. Heat that electrons carry, which is most of a good metal's, is left out, and so is their scattering of phonons. In our test, InAs, InSb and black phosphorus, whose calculated gaps are under 0.1 eV, came within 13% of their measured conductivities. Cu, TiC and θ-TaN came within 15% of the lattice's part in published calculations that have that scattering, but W was 4 times as high. Al was about 2 to 3.5 times as high as published even without it.", "The strongest bonds set the cubic forces' share, which says little of a loosely held atom.", "The carriers' medians are weighted by the heat that each mode carries, and that of the free path needn't be the product of the other two. These medians follow whichever modes still carry the heat, so more scattering can raise them.", "Branches are counted from the lowest at each wavevector.", "The phonons' mesh has 29,791 wavevectors, and a listed mode's share of the heat is that of all its equivalent wavevectors together. The modes nearest Γ also stand for the longer waves that the mesh misses, so their shares, and those of the lowest frequencies, depend on the mesh. The four-phonon rates are sampled at random, so the lifetime and share of a mode that is scattered mostly that way can be far off.", "The grains' walls are taken to scatter every phonon.", "The heat capacity and the diffusivity too are the vibrations' alone.", "The supercells' electrons are smeared by 0.2 eV, which weakens any anomaly that comes from the Fermi surface.", "Wavevectors q are in the reciprocal axes of the conventional cell.", "The values leave out spin–orbit coupling.", "The remaining notes are on the crystal's structure and ground state.", "A real form can lie above another if it is made at high pressure or temperature. DFT can also misrank two forms, as r²SCAN puts rutile above anatase, and hcp Co above bcc."], "caution": "Some of these results are doubtful; see the notes after them.", "values": {"conductivity_W_per_m_K": 34, "isotopically_pure_conductivity_W_per_m_K": 34, "conductivity_in_100_nm_grains_W_per_m_K": 24, "lattice_thermal_diffusivity_mm2_per_s": 15, "isochoric_heat_capacity_MJ_per_m3_K": 2.28, "heat_carriers": {"median_free_path_nm": 35, "median_speed_km_per_s": 2.1, "median_lifetime_ps": 11, "percent_of_heat_capacity_that_carries_half_the_heat": 21}, "frequency_below_which_heat_is_carried_cm-1": {"50%": 105, "90%": 140}, "percent_of_heat_by_frequency_cm-1": {"0 to 20": 3, "20 to 40": 4, "40 to 60": 6, "60 to 80": 12, "80 to 100": 19, "100 to 120": 24, "120 to 140": 21, "140 to 160": 9, "over 160": 1}, "percent_of_heat_by_branch": {"1": 32, "2": 44, "3": 24}, "modes_that_carry_the_most_heat": [{"branch": 3, "at": "q = (1/31, 1/31, 0)", "equivalent_wavevectors": 12, "frequency_cm-1": 19, "speed_km_per_s": 4.2, "lifetime_ps": 210, "percent_of_heat": 1.7}, {"branch": 3, "at": "q = (2/31, 1/31, 1/31)", "equivalent_wavevectors": 24, "frequency_cm-1": 33, "speed_km_per_s": 4.1, "lifetime_ps": 71, "percent_of_heat": 0.8}, {"branch": 3, "at": "q = (2/31, 0, 0)", "equivalent_wavevectors": 6, "frequency_cm-1": 27, "speed_km_per_s": 4.1, "lifetime_ps": 240, "percent_of_heat": 0.8}, {"branch": 3, "at": "q = (3/31, 1/31, 0)", "equivalent_wavevectors": 24, "frequency_cm-1": 42, "speed_km_per_s": 3.9, "lifetime_ps": 56, "percent_of_heat": 0.6}, {"branch": 1, "at": "q = (1/31, 1/31, 0)", "equivalent_wavevectors": 12, "frequency_cm-1": 9, "speed_km_per_s": 1.9, "lifetime_ps": 290, "percent_of_heat": 0.6}, {"branch": 3, "at": "q = (3/31, 2/31, 1/31)", "equivalent_wavevectors": 48, "frequency_cm-1": 50, "speed_km_per_s": 3.9, "lifetime_ps": 24, "percent_of_heat": 0.5}, {"branch": 3, "at": "q = (4/31, 3/31, 1/31)", "equivalent_wavevectors": 48, "frequency_cm-1": 66, "speed_km_per_s": 3.6, "lifetime_ps": 17, "percent_of_heat": 0.3}, {"branch": 3, "at": "q = (5/31, 2/31, 1/31)", "equivalent_wavevectors": 48, "frequency_cm-1": 70, "speed_km_per_s": 3.4, "lifetime_ps": 18, "percent_of_heat": 0.3}], "heat_capacity_weighted_anharmonic_linewidth_percent_of_frequency": 0.59, "cubic_forces_at_classical_thermal_displacements_percent_of_harmonic": 17, "four_phonon_percent_of_heat_carrying_phonons_scattering": 31, "tunnelling_percent_of_conductivity": 0}, "structure": {"cell": {"a": 3.305}, "sites": [["Ta", "2a", 0, 0, 0]], "relaxed_in": "r²SCAN", "starting_structure": "a measured one from the Crystallography Open Database"}, "ground_state": {"method": "r²SCAN", "program": "dft", "energy_above_hull_meV_per_atom": 9, "magnetic_order": "none"}, "notes_on_the_results": {"notes": ["Its phonons live so long that scattering by electrons, which is left out, may well dominate. So the conductivity may be several times too high, and fall too fast with temperature.", "The conductivity would be 33% lower in the relaxation-time approximation.", "No value is given without four-phonon scattering, since it came out over three times as high or unphysical, as can happen where a mode has almost no three-phonon decay on the mesh.", "A separate calculation of its harmonic spectrum, by frozen waves, found no imaginary mode at its own wavevectors.", "The remaining notes are on the crystal's structure and ground state.", "The crystal lies 9 meV per atom above another structure of this formula, a measured one (COD 2105715) in space group P-42_1m."]}, "run_times": {"this_property": ["Drawing of randomly displaced supercells: 1 s on 4 vCPUs (AMD EPYC).", "r²SCAN single point, 68 runs: from 12 s (16 atoms, 72 k-points) to 76 s (30 atoms, 80 k-points) on 16 vCPUs, summing to 33 min.", "r²SCAN single point, 2 runs (18 atoms, 48 k-points): 16 to 43 s each on 4 vCPUs.", "phono3py and FourPhonon, phonon Boltzmann transport with three-phonon scattering and randomly sampled four-phonon processes, after a fit of force constants to given forces (1 atom, 29,791 three-phonon q-points): 8.8 min on 16 vCPUs (AMD EPYC).", "Together these used 11 vCPU-hours."]}}